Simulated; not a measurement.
{"formula": "TaCo2Cu", "space_group": "P4/mmm", "property": "magnetic ordering temperature, exchange couplings and magnons", "method": {"name": "r²SCAN linear response, with a classical Monte Carlo", "program": "The DFT code and UppASD 6.0.2"}, "notes": ["The spins are turned slightly, with all the electrons free to relax, and the energy is mapped on E = −Σ J e·e over pairs of unit vectors, so a positive J favours parallel spins.", "The response is on a k-mesh of 1,000 points, with 92 empty bands and a smearing of 0.1 eV.", "The Curie–Weiss temperature is much rougher than an ordering temperature, and can have the wrong sign where couplings compete.", "A coupling's neighbours are the number of such pairs that an atom of its first site has, on average.", "The values leave out spin–orbit coupling.", "The remaining notes are on the crystal's structure and ground state.", "r²SCAN puts the magnetic metals Cr, Fe and Co too low in energy beside many of their compounds, so one that has been made can seem unstable, most of all where that element is among its competing phases."], "caution": "Some of these results are doubtful; see the notes after them.", "structure": {"cell": {"a": 3.81, "c": 3.334}, "sites": [["Ta", "1a", 0, 0, 0], ["Co", "2e", 0, 0.5, 0.5], ["Cu", "1c", 0.5, 0.5, 0]], "relaxed_in": "r²SCAN", "starting_structure": "a calculated one from the Alexandria database"}, "values": {"neel_temperature_K": 104, "mean_field_temperature_K": 130, "curie_weiss_temperature_K": -372, "model_keeps_the_order": true, "magnon_bandwidth_meV": 179, "fastest_magnon_speed_km_per_s": 89, "slowest_magnon_speed_km_per_s": 67, "mean_spins_within_spheres_μB": {"Co": 0.5}, "chief_couplings": [{"pair": "Co–Co", "distance_Å": 2.69, "neighbours": 4, "spins": "parallel", "J_meV": -1.09}, {"pair": "Co–Co", "distance_Å": 3.33, "neighbours": 2, "spins": "opposed", "J_meV": -5.15}, {"pair": "Co–Co", "distance_Å": 3.81, "neighbours": 2, "spins": "parallel", "J_meV": -4.33}, {"pair": "Co–Co", "distance_Å": 3.81, "neighbours": 2, "spins": "parallel", "J_meV": -1.76}, {"pair": "Co–Co", "distance_Å": 4.29, "neighbours": 8, "spins": "opposed", "J_meV": -3.7}, {"pair": "Co–Co", "distance_Å": 5.06, "neighbours": 4, "spins": "opposed", "J_meV": -2.26}, {"pair": "Co–Co", "distance_Å": 5.06, "neighbours": 4, "spins": "opposed", "J_meV": -0.98}, {"pair": "Co–Co", "distance_Å": 6.67, "neighbours": 2, "spins": "parallel", "J_meV": -1.06}, {"pair": "Co–Co", "distance_Å": 6.89, "neighbours": 16, "spins": "opposed", "J_meV": -0.35}]}, "ground_state": {"method": "r²SCAN", "program": "dft", "energy_above_hull_meV_per_atom": 92, "magnetic_order": "antiferromagnetic"}, "notes_on_the_results": {"notes": ["With all its spins parallel, the crystal lies 4.2 meV per spin above this order in r²SCAN, which is far less than in the model. So its spins don't follow the model, and none of these values can be relied on.", "In this calculation it is a metal.", "All of one atom's couplings add up to: Co +33.6 meV. In such a sum each counts as positive where it favours this order. The model fades them out between 7 and 14 Å, and each sum is of the faded ones, though the chief couplings are given whole. Couplings that aren't listed change these sums markedly. In the model, parallel spins lie 65 meV per spin above this order, with the structure held.", "In the model this order is stable against every small turn, so no spiral, canting or other order lies lower.", "Moments this small change their size as they turn, which the model leaves out, so the temperatures may be wrong by a factor of two or more. Couplings that oppose this order cancel 49% of those that favour it. The Monte Carlo's figure is sensitive to errors in that share.", "The magnons are from linear spin-wave theory without anisotropy. The higher magnons would be broadened by the electrons' spin flips. The model holds these small moments at a fixed size, so its magnons may be far off.", "The remaining notes are on the crystal's structure and ground state.", "Another structure of this formula, one built by analogy with a form of TaRh₂Cu, in space group Fm-3m, lies 58 meV per atom below the crystal.", "DFT often gives a metal weak moments that the real one lacks, so this one's may not be real."]}, "run_times": {"this_property": ["r²SCAN single point (8 atoms, 150 k-points, spin-polarised, light settings): 11 s on 4 vCPUs (AMD EPYC).", "r²SCAN single point with exchange couplings (8 atoms, 1,000 k-points, spin-polarised): 19 min on 16 vCPUs (AMD EPYC).", "UppASD, classical Heisenberg Monte Carlo temperature scan with the model's ground state and spin waves (4 spins and 992 couplings per cell, supercells of some thousands of spins): 55 s on 16 vCPUs (AMD EPYC).", "Together these used 5.4 vCPU-hours."]}}